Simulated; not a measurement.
{"formula": "EuNi2Cu3", "space_group": "P6/mmm", "property": "magnetic ground state among collinear orders", "method": {"name": "r²SCAN", "program": "dft", "known_error": "On compounds whose moments are Eu's in our tests, it told rightly whether a magnet has a net moment or is an antiferromagnet in 40 of 65, gave a net moment to 25 of the 51 antiferromagnets, and gave moments to all 6 that have no magnetic order. Its competing phases and elements may have used any of our builds. Put on one zero, their energies agreed within 0.13 meV per atom in nine of ten, but about one magnetic run in fifty ended in another state."}, "notes": ["The moments are spins alone, and a site's is that within a sphere whose radius is about 0.4 of its atom's shortest bond.", "The polarisation is averaged over about 0.1 eV.", "Eu's filled 4f levels lie too high, and can add states of one spin at the Fermi level, so the polarisation may be far too large.", "r²SCAN puts Eu's filled 4f levels too high, which narrows the gap of a compound of divalent Eu or closes it, and its volume can be 5% too small. It also binds trivalent Eu too weakly, by about 0.6 eV for each Eu atom beyond its usual error, in our test against measurement.", "In our tests r²SCAN made most magnetic metals' net moments too large, a few by over half. A weak moment can be several times too large, and even a large one may not be real."], "caution": "Some of these results are doubtful; see the notes after them.", "structure": {"cell": {"a": 4.996, "c": 3.985}, "sites": [["Eu", "1a", 0, 0, 0], ["Ni", "2c", "1/3", "2/3", 0], ["Cu", "3g", 0.5, 0, 0.5]], "relaxed_in": "r²SCAN", "starting_structure": "a calculated one from the Open Quantum Materials Database"}, "values": {"magnetic_order": "ferromagnetic", "kind_of_order_is_decided_in_this_method": true, "net_moment_μB_per_formula_unit": 6.69, "magnetisation_T": 0.9, "site_moments_μB": {"Eu": 6.62, "Ni": -0.13}, "spin_polarisation_at_fermi_level_percent": 65, "list_of_orders": [{"order": "parallel spins", "energy_meV_per_magnetic_atom": 0}, {"order": "spins opposed in all of the Eu–Eu pairs at 3.99 Å and none at 5.00 Å", "energy_meV_per_magnetic_atom": 6.3}, {"order": "spins opposed in all of the Eu–Eu pairs at 3.99 Å and 1/3 at 5.00 Å", "energy_meV_per_magnetic_atom": 7.6}, {"order": "spins opposed in none of the Eu–Eu pairs at 3.99 Å and 2/3 at 5.00 Å", "energy_meV_per_magnetic_atom": 10.4}]}, "ground_state": {"method": "r²SCAN", "program": "dft", "energy_above_hull_meV_per_atom": 26}, "notes_on_the_results": {"notes": ["By their coarse meshes of k-points, the list's energies can be several meV off.", "Another structure of this formula, one built by analogy with a form of LaCu₃Al₂, in space group Cmmm, lies 22 meV per atom below the crystal.", "This is the lowest state found from five collinear starts. The list's distances and energies, per Eu, are from rougher runs with fewer k-points, on the structure relaxed from parallel spins. With the two compared states relaxed and with the full k-points, the best other state lies 6.0 meV per Eu higher. The list leaves out further states, from +12.3 up."]}}